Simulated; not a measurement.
{"material": "amorphous Tm₂Zr₂O₇ on 4H-SiC", "family": "amorphous insulators on GaN and silicon carbide", "design": {"channel": "4H-SiC", "host": "Zr", "guest": "Tm", "share": 0.5, "nitrogen": 0}, "what": "one periodic stack of amorphous Tm₂Zr₂O₇ and 4H-SiC(0001), with two interfaces", "formula": "Tm16Zr16C120H24O68Si120", "method": "Quenched from the melt with the learned potential PET-MAD, and partly relaxed in r²SCAN (our DFT code) with the channel's inner planes held. The barriers use this stack's line-up, HSE06 edges for the channel, and dielectric-dependent PBE0 edges for the vibrating glass. The channel is two mirrored halves, whose backs are capped with hydrogen and face each other across a gap.", "check_against_measurements": {"summary": "Barriers for holes were compared with 18 photoemission values from three groups, mostly of simple oxides on GaN. A change of insulator within one group's values was 0.63 eV off, against 1.03 eV for predicting no change, but among the metal oxides alone it was hardly better than predicting no change. Barriers for electrons failed the same check (1.6 eV off, no better than no change), and oxynitrides, the interface's own dipole and the other properties are unchecked.", "properties": {"barrier for holes": {"bar": "missed, with an error in a change of 0.63 eV, where 0.5 was allowed and predicting no change gives 1.03", "least_change_taken_as_resolved": "0.65 eV"}}, "failed": {"barrier for electrons": "an error in a change of 1.63 eV, against a bar of 0.50 and 1.60 for predicting no change"}}, "known_limit": "Against 12 measured cases on GaN and SiC, ten of this method's conduction edges were within about 0.8 eV, as often high as low. MgO's was about 3 eV too low, and that of an oxide of Al and Ti 1.5 eV too high. So a change in the barrier for electrons between insulators was no better than predicting none. Where our DFT code holds a lanthanide's 4f shell in the core, it uses pslibrary's PAW files with an added f projector. That projector was set by agreement with VASP, so a repeat in VASP isn't wholly independent.", "caveats": ["The learned potential treated Tm as Lu. DFT has Tm with its 4f shell in the core, so the edges leave out any 4f levels.", "By our own rule, a cell is partly crystallised if its cations' strongest Bragg peak is over half a perfect crystal's. Glassy ones have 0.15 to 0.4 of it, and some lie between.", "The hybrid's gaps of these glasses can miss those of real films by about 2 eV either way. Silica's is 9.9 eV against a measured 8.9 (Afanas'ev and Stesmans, 2000), and MgO's barriers on GaN are 2.3 eV for holes and 0.1 for electrons, against a measured 1.2 and 2.8 (Supardan and colleagues, 2019)."], "quench_ps": 13.8, "partly_crystallised": false, "strongest_bragg_peak_of_the_cations": 0.412, "barriers_ev": {"electrons": 0.441, "holes": 2.258}, "r2scan_gap_at_one_k_point_ev": 2.631, "largest_force_left_ev_angstrom": 0.083, "structure_from_learned_potential": {"lattice_angstrom": [[9.228, 5.328, 0.0], [-9.228, 5.328, 0.0], [0.0, 0.0, 44.309]], "sites_fractional": [["Si", 1.0, 0.5069, 0.6184], ["Si", 0.1715, 0.8416, 0.6194], ["Si", 0.0017, 0.0047, 0.6187], ["Si", 0.1659, 0.3368, 0.6183], ["Si", 0.337, 0.6762, 0.6188], ["Si", 0.3329, 0.1753, 0.6167], ["Si", 0.5059, 0.5068, 0.6179], ["Si", 0.6664, 0.8368, 0.622], ["Si", 0.5019, 0.0056, 0.6184], ["Si", 0.6654, 0.3378, 0.6179], ["Si", 0.8411, 0.6758, 0.6169], ["Si", 0.8343, 0.1767, 0.6213], ["C", 0.1686, 0.6722, 0.6049], ["C", 0.3366, 0.0072, 0.6045], ["C", 0.1655, 0.1716, 0.6035], ["C", 0.3353, 0.5056, 0.6054], ["C", 0.504, 0.8399, 0.6051], ["C", 0.5012, 0.3394, 0.6034], ["C", 0.6711, 0.6748, 0.6048], ["C", 0.832, 0.0052, 0.6071], ["C", 0.6678, 0.171, 0.6047], ["C", 0.8335, 0.5041, 0.6039], ["C", 0.006, 0.8412, 0.6037], ["C", 0.0004, 0.3389, 0.6051], ["Si", 0.1668, 0.6674, 0.562], ["Si", 0.3338, 0.0009, 0.5617], ["Si", 0.1661, 0.1673, 0.5613], ["Si", 0.3334, 0.5008, 0.5621], ["Si", 0.5013, 0.8346, 0.562], ["Si", 0.5003, 0.3345, 0.5612], ["Si", 0.6674, 0.6687, 0.5619], ["Si", 0.8323, 0.0007, 0.5629], ["Si", 0.667, 0.167, 0.5619], ["Si", 0.8333, 0.5005, 0.5614], ["Si", 0.0013, 0.8349, 0.5615], ["Si", 0.9997, 0.3339, 0.562], ["C", 0.1667, 0.5, 0.5476], ["C", 0.3333, 0.8333, 0.5476], ["C", 0.1667, 1.0, 0.5476], ["C", 0.3333, 0.3333, 0.5476], ["C", 0.5, 0.6667, 0.5476], ["C", 0.5, 0.1667, 0.5476], ["C", 0.6667, 0.5, 0.5476], ["C", 0.8333, 0.8333, 0.5476], ["C", 0.6667, 1.0, 0.5476], ["C", 0.8333, 0.3333, 0.5476], ["C", 0.0, 0.6667, 0.5476], ["C", 0.0, 0.1667, 0.5476], ["Si", 0.1667, 0.5, 0.5048], ["Si", 0.3333, 0.8333, 0.5048], ["Si", 0.1667, 1.0, 0.5048], ["Si", 0.3333, 0.3333, 0.5048], ["Si", 0.5, 0.6667, 0.5048], ["Si", 0.5, 0.1667, 0.5048], ["Si", 0.6667, 0.5, 0.5048], ["Si", 0.8333, 0.8333, 0.5048], ["Si", 0.6667, 1.0, 0.5048], ["Si", 0.8333, 0.3333, 0.5048], ["Si", 0.0, 0.6667, 0.5048], ["Si", 0.0, 0.1667, 0.5048], ["C", 0.1667, 0.6667, 0.4906], ["C", 0.3333, 0.0, 0.4906], ["C", 0.1667, 0.1667, 0.4906], ["C", 0.3333, 0.5, 0.4906], ["C", 0.5, 0.8333, 0.4906], ["C", 0.5, 0.3333, 0.4906], ["C", 0.6667, 0.6667, 0.4906], ["C", 0.8333, 0.0, 0.4906], ["C", 0.6667, 0.1667, 0.4906], ["C", 0.8333, 0.5, 0.4906], ["C", 0.0, 0.8333, 0.4906], ["C", 0.0, 0.3333, 0.4906], ["Si", 0.1667, 0.6667, 0.448], ["Si", 0.3333, 0.0, 0.448], ["Si", 0.1667, 0.1667, 0.448], ["Si", 0.3333, 0.5, 0.448], ["Si", 0.5, 0.8333, 0.448], ["Si", 0.5, 0.3333, 0.448], ["Si", 0.6667, 0.6667, 0.448], ["Si", 0.8333, 0.0, 0.448], ["Si", 0.6667, 0.1667, 0.448], ["Si", 0.8333, 0.5, 0.448], ["Si", 0.0, 0.8333, 0.448], ["Si", 0.0, 0.3333, 0.448], ["C", 1.0, 0.5, 0.4339], ["C", 0.1667, 0.8333, 0.4339], ["C", 0.0, 0.0, 0.4339], ["C", 0.1667, 0.3333, 0.4339], ["C", 0.3333, 0.6667, 0.4339], ["C", 0.3333, 0.1667, 0.4339], ["C", 0.5, 0.5, 0.4339], ["C", 0.6667, 0.8333, 0.4339], ["C", 0.5, 1.0, 0.4339], ["C", 0.6667, 0.3333, 0.4339], ["C", 0.8333, 0.6667, 0.4339], ["C", 0.8333, 0.1667, 0.4339], ["Si", 1.0, 0.5, 0.3912], ["Si", 0.1667, 0.8333, 0.3912], ["Si", 0.0, 0.0, 0.3912], ["Si", 0.1667, 0.3333, 0.3912], ["Si", 0.3333, 0.6667, 0.3912], ["Si", 0.3333, 0.1667, 0.3912], ["Si", 0.5, 0.5, 0.3912], ["Si", 0.6667, 0.8333, 0.3912], ["Si", 0.5, 1.0, 0.3912], ["Si", 0.6667, 0.3333, 0.3912], ["Si", 0.8333, 0.6667, 0.3912], ["Si", 0.8333, 0.1667, 0.3912], ["C", 0.1667, 0.6667, 0.3769], ["C", 0.3333, 0.0, 0.3769], ["C", 0.1667, 0.1667, 0.3769], ["C", 0.3333, 0.5, 0.3769], ["C", 0.5, 0.8333, 0.3769], ["C", 0.5, 0.3333, 0.3769], ["C", 0.6667, 0.6667, 0.3769], ["C", 0.8333, 0.0, 0.3769], ["C", 0.6667, 0.1667, 0.3769], ["C", 0.8333, 0.5, 0.3769], ["C", 0.0, 0.8333, 0.3769], ["C", 0.0, 0.3333, 0.3769], ["H", 0.1667, 0.6667, 0.3528], ["H", 0.3333, 0.0, 0.3528], ["H", 0.1667, 0.1667, 0.3528], ["H", 0.3333, 0.5, 0.3528], ["H", 0.5, 0.8333, 0.3528], ["H", 0.5, 0.3333, 0.3528], ["H", 0.6667, 0.6667, 0.3528], ["H", 0.8333, 0.0, 0.3528], ["H", 0.6667, 0.1667, 0.3528], ["H", 0.8333, 0.5, 0.3528], ["H", 0.0, 0.8333, 0.3528], ["H", 0.0, 0.3333, 0.3528], ["Si", 0.9997, 0.4975, 0.9998], ["Si", 0.1659, 0.8314, 0.0013], ["Si", 0.9983, 0.9977, 0.0012], ["Si", 0.1615, 0.331, 0.9997], ["Si", 0.3297, 0.6633, 0.0001], ["Si", 0.3295, 0.1623, 1.0], ["Si", 0.4992, 0.4996, 0.9978], ["Si", 0.663, 0.8316, 0.9994], ["Si", 0.4974, 0.9957, 0.0007], ["Si", 0.6596, 0.3277, 0.0003], ["Si", 0.8342, 0.6635, 0.9998], ["Si", 0.8302, 0.1675, 0.9997], ["C", 0.1647, 0.6641, 0.0143], ["C", 0.3328, 0.9982, 0.0148], ["C", 0.1648, 0.1654, 0.014], ["C", 0.3313, 0.4974, 0.0132], ["C", 0.497, 0.8298, 0.0141], ["C", 0.4954, 0.3317, 0.0136], ["C", 0.6666, 0.6661, 0.0132], ["C", 0.8303, 0.9986, 0.0134], ["C", 0.6627, 0.1632, 0.0144], ["C", 0.8307, 0.4952, 0.0135], ["C", 0.9985, 0.8312, 0.0146], ["C", 0.9972, 0.3317, 0.0146], ["Si", 0.1663, 0.6659, 0.0569], ["Si", 0.3336, 1.0, 0.0571], ["Si", 0.1666, 0.1668, 0.0568], ["Si", 0.3332, 0.4995, 0.0563], ["Si", 0.4995, 0.8326, 0.0569], ["Si", 0.4991, 0.3334, 0.0565], ["Si", 0.6666, 0.6666, 0.0562], ["Si", 0.8326, 0.9997, 0.0566], ["Si", 0.666, 0.1662, 0.0569], ["Si", 0.8328, 0.499, 0.0565], ["Si", 0.9994, 0.8328, 0.0571], ["Si", 0.9995, 0.3332, 0.0569], ["C", 0.1667, 0.5, 0.0709], ["C", 0.3333, 0.8333, 0.0709], ["C", 0.1667, 1.0, 0.0709], ["C", 0.3333, 0.3333, 0.0709], ["C", 0.5, 0.6667, 0.0709], ["C", 0.5, 0.1667, 0.0709], ["C", 0.6667, 0.5, 0.0709], ["C", 0.8333, 0.8333, 0.0709], ["C", 0.6667, 1.0, 0.0709], ["C", 0.8333, 0.3333, 0.0709], ["C", 0.0, 0.6667, 0.0709], ["C", 0.0, 0.1667, 0.0709], ["Si", 0.1667, 0.5, 0.1136], ["Si", 0.3333, 0.8333, 0.1136], ["Si", 0.1667, 1.0, 0.1136], ["Si", 0.3333, 0.3333, 0.1136], ["Si", 0.5, 0.6667, 0.1136], ["Si", 0.5, 0.1667, 0.1136], ["Si", 0.6667, 0.5, 0.1136], ["Si", 0.8333, 0.8333, 0.1136], ["Si", 0.6667, 1.0, 0.1136], ["Si", 0.8333, 0.3333, 0.1136], ["Si", 0.0, 0.6667, 0.1136], ["Si", 0.0, 0.1667, 0.1136], ["C", 0.1667, 0.6667, 0.1279], ["C", 0.3333, 0.0, 0.1279], ["C", 0.1667, 0.1667, 0.1279], ["C", 0.3333, 0.5, 0.1279], ["C", 0.5, 0.8333, 0.1279], ["C", 0.5, 0.3333, 0.1279], ["C", 0.6667, 0.6667, 0.1279], ["C", 0.8333, 0.0, 0.1279], ["C", 0.6667, 0.1667, 0.1279], ["C", 0.8333, 0.5, 0.1279], ["C", 0.0, 0.8333, 0.1279], ["C", 0.0, 0.3333, 0.1279], ["Si", 0.1667, 0.6667, 0.1705], ["Si", 0.3333, 0.0, 0.1705], ["Si", 0.1667, 0.1667, 0.1705], ["Si", 0.3333, 0.5, 0.1705], ["Si", 0.5, 0.8333, 0.1705], ["Si", 0.5, 0.3333, 0.1705], ["Si", 0.6667, 0.6667, 0.1705], ["Si", 0.8333, 0.0, 0.1705], ["Si", 0.6667, 0.1667, 0.1705], ["Si", 0.8333, 0.5, 0.1705], ["Si", 0.0, 0.8333, 0.1705], ["Si", 0.0, 0.3333, 0.1705], ["C", 1.0, 0.5, 0.1846], ["C", 0.1667, 0.8333, 0.1846], ["C", 0.0, 0.0, 0.1846], ["C", 0.1667, 0.3333, 0.1846], ["C", 0.3333, 0.6667, 0.1846], ["C", 0.3333, 0.1667, 0.1846], ["C", 0.5, 0.5, 0.1846], ["C", 0.6667, 0.8333, 0.1846], ["C", 0.5, 1.0, 0.1846], ["C", 0.6667, 0.3333, 0.1846], ["C", 0.8333, 0.6667, 0.1846], ["C", 0.8333, 0.1667, 0.1846], ["Si", 1.0, 0.5, 0.2273], ["Si", 0.1667, 0.8333, 0.2273], ["Si", 0.0, 0.0, 0.2273], ["Si", 0.1667, 0.3333, 0.2273], ["Si", 0.3333, 0.6667, 0.2273], ["Si", 0.3333, 0.1667, 0.2273], ["Si", 0.5, 0.5, 0.2273], ["Si", 0.6667, 0.8333, 0.2273], ["Si", 0.5, 1.0, 0.2273], ["Si", 0.6667, 0.3333, 0.2273], ["Si", 0.8333, 0.6667, 0.2273], ["Si", 0.8333, 0.1667, 0.2273], ["C", 0.1667, 0.6667, 0.2415], ["C", 0.3333, 0.0, 0.2415], ["C", 0.1667, 0.1667, 0.2415], ["C", 0.3333, 0.5, 0.2415], ["C", 0.5, 0.8333, 0.2415], ["C", 0.5, 0.3333, 0.2415], ["C", 0.6667, 0.6667, 0.2415], ["C", 0.8333, 0.0, 0.2415], ["C", 0.6667, 0.1667, 0.2415], ["C", 0.8333, 0.5, 0.2415], ["C", 0.0, 0.8333, 0.2415], ["C", 0.0, 0.3333, 0.2415], ["H", 0.1667, 0.6667, 0.2657], ["H", 0.3333, 0.0, 0.2657], ["H", 0.1667, 0.1667, 0.2657], ["H", 0.3333, 0.5, 0.2657], ["H", 0.5, 0.8333, 0.2657], ["H", 0.5, 0.3333, 0.2657], ["H", 0.6667, 0.6667, 0.2657], ["H", 0.8333, 0.0, 0.2657], ["H", 0.6667, 0.1667, 0.2657], ["H", 0.8333, 0.5, 0.2657], ["H", 0.0, 0.8333, 0.2657], ["H", 0.0, 0.3333, 0.2657], ["O", 0.1808, 0.8453, 0.656], ["O", 0.4668, 0.9596, 0.9039], ["O", 0.3514, 0.6914, 0.6557], ["Zr", 0.7697, 0.9204, 0.8701], ["Zr", 0.4779, 0.8092, 0.9311], ["O", 0.8007, 0.5455, 0.7018], ["O", 0.9173, 0.7017, 0.7971], ["O", 0.3233, 0.7639, 0.7815], ["O", 0.3253, 0.6631, 0.9626], ["O", 0.6473, 0.5342, 0.7629], ["O", 0.6413, 0.2609, 0.9067], ["O", 0.7658, 0.5722, 0.9042], ["O", 0.0087, 0.499, 0.9625], ["Tm", 0.5491, 0.8597, 0.8022], ["O", 0.0391, 0.5505, 0.7869], ["O", 0.1443, 0.3285, 0.963], ["O", 0.7581, 0.8842, 0.7856], ["O", 0.2279, 0.063, 0.7047], ["Zr", 0.1581, 0.7532, 0.8066], ["Zr", 0.4392, 0.1305, 0.6828], ["O", 0.9994, 0.4905, 0.716], ["Zr", 0.828, 0.3586, 0.6857], ["O", 0.5297, 0.5843, 0.7118], ["O", 0.8354, 0.2062, 0.658], ["O", 0.987, 0.4409, 0.9033], ["Tm", 0.9446, 0.1221, 0.9335], ["O", 0.6132, 0.7792, 0.9025], ["O", 0.6346, 0.3923, 0.8184], ["Tm", 0.644, 0.14, 0.8688], ["O", 0.6464, 0.9574, 0.7278], ["O", 0.1113, 0.2887, 0.9065], ["Tm", 0.9282, 0.7333, 0.8782], ["Tm", 0.6845, 0.6661, 0.9351], ["Tm", 0.4511, 0.1755, 0.8063], ["O", 0.2872, 0.3328, 0.7101], ["O", 0.8394, 0.2856, 0.8455], ["O", 0.1181, 0.7931, 0.9041], ["O", 0.1042, 0.8583, 0.8449], ["O", 0.01, 0.0132, 0.6552], ["O", 0.3237, 0.4779, 0.7659], ["O", 0.7725, 0.3351, 0.761], ["Zr", 0.4897, 0.8558, 0.6931], ["O", 0.8424, 0.6579, 0.9629], ["O", 0.4971, 0.0042, 0.6569], ["Tm", 0.8685, 0.5684, 0.7495], ["O", 0.0351, 0.0026, 0.7626], ["O", 0.8585, 0.6906, 0.6536], ["Tm", 0.343, 0.5121, 0.6812], ["O", 0.5711, 0.079, 0.7944], ["Tm", 0.204, 0.5788, 0.7515], ["Zr", 0.0078, 0.2759, 0.8658], ["O", 0.5186, 0.5172, 0.655], ["O", 0.0053, 0.9998, 0.9638], ["O", 0.2964, 0.0709, 0.9078], ["Zr", 0.2005, 0.9822, 0.7471], ["O", 0.4949, 0.987, 0.9627], ["O", 0.6233, 0.9434, 0.8474], ["O", 0.4319, 0.0944, 0.8513], ["O", 0.3218, 0.6358, 0.9057], ["Zr", 0.1183, 0.1606, 0.6871], ["O", 0.174, 0.4304, 0.8461], ["O", 0.2275, 0.9653, 0.7936], ["O", 0.807, 0.7778, 0.8454], ["O", 0.8285, 0.1734, 0.9632], ["O", 0.813, 0.103, 0.8942], ["O", 0.3311, 0.1871, 0.6535], ["Zr", 0.442, 0.4214, 0.7447], ["O", 0.9605, 0.0773, 0.8459], ["O", 0.986, 0.5123, 0.6556], ["O", 0.6252, 0.244, 0.7063], ["Tm", 0.0384, 0.6947, 0.6873], ["O", 0.8344, 0.8064, 0.7159], ["Zr", 0.7037, 0.66, 0.6849], ["Tm", 0.5987, 0.1295, 0.7469], ["O", 0.1659, 0.3332, 0.6559], ["O", 0.6497, 0.8302, 0.9618], ["Tm", 0.821, 0.4432, 0.9307], ["Tm", 0.3561, 0.6165, 0.857], ["Zr", 0.283, 0.9187, 0.8729], ["O", 0.6524, 0.822, 0.6603], ["O", 0.4112, 0.9747, 0.7148], ["Tm", 0.8258, 0.3853, 0.8061], ["O", 0.4113, 0.2004, 0.7576], ["O", 0.1678, 0.8376, 0.9646], ["O", 0.2896, 0.7653, 0.8439], ["O", 0.0914, 0.7694, 0.7362], ["Tm", 0.6749, 0.6114, 0.8081], ["Zr", 0.4828, 0.1385, 0.9342], ["Zr", 0.1239, 0.9424, 0.934], ["O", 0.964, 0.1301, 0.7157], ["Tm", 0.974, 0.9268, 0.8105], ["O", 0.5112, 0.6592, 0.8235], ["Zr", 0.8375, 0.9562, 0.7406], ["Zr", 0.1514, 0.4778, 0.9306], ["O", 0.6555, 0.3299, 0.6546], ["O", 0.5111, 0.5117, 0.9612], ["O", 0.9296, 0.902, 0.9067], ["O", 0.6433, 0.3109, 0.9634], ["O", 0.3236, 0.1425, 0.963], ["O", 0.3388, 0.6803, 0.7125]]}, "structure_after_r2scan": {"lattice_angstrom": [[9.228, 5.328, 0.0], [-9.228, 5.328, 0.0], [0.0, 0.0, 44.309]], "sites_fractional": [["Si", 0.9989, 0.5031, 0.6188], ["Si", 0.1718, 0.8394, 0.6196], ["Si", 0.9997, 0.0008, 0.6182], ["Si", 0.1633, 0.3312, 0.6183], ["Si", 0.3352, 0.6707, 0.6189], ["Si", 0.3324, 0.1717, 0.6167], ["Si", 0.5051, 0.5031, 0.6174], ["Si", 0.6647, 0.8324, 0.622], ["Si", 0.5006, 0.0009, 0.6183], ["Si", 0.6694, 0.3392, 0.6174], ["Si", 0.8414, 0.6724, 0.617], ["Si", 0.8326, 0.1727, 0.6211], ["C", 0.1678, 0.6695, 0.6053], ["C", 0.3361, 0.0042, 0.6044], ["C", 0.1648, 0.1679, 0.6034], ["C", 0.3335, 0.501, 0.6054], ["C", 0.5022, 0.8353, 0.605], ["C", 0.5012, 0.3361, 0.6036], ["C", 0.6711, 0.6717, 0.6048], ["C", 0.8305, 0.002, 0.6069], ["C", 0.6666, 0.1685, 0.605], ["C", 0.8357, 0.5038, 0.6031], ["C", 0.0056, 0.8383, 0.6038], ["C", 0.9994, 0.3358, 0.6051], ["Si", 0.1665, 0.667, 0.5622], ["Si", 0.3336, 0.0004, 0.5617], ["Si", 0.166, 0.1667, 0.5613], ["Si", 0.3329, 0.4999, 0.562], ["Si", 0.501, 0.8338, 0.5621], ["Si", 0.5003, 0.3338, 0.5613], ["Si", 0.6677, 0.6682, 0.562], ["Si", 0.8318, 0.0001, 0.5629], ["Si", 0.6667, 0.1665, 0.5621], ["Si", 0.8339, 0.5007, 0.5613], ["Si", 0.0014, 0.8342, 0.5616], ["Si", 0.9995, 0.3334, 0.5621], ["C", 0.1667, 0.5, 0.5476], ["C", 0.3333, 0.8333, 0.5476], ["C", 0.1667, 1.0, 0.5476], ["C", 0.3333, 0.3333, 0.5476], ["C", 0.5, 0.6667, 0.5476], ["C", 0.5, 0.1667, 0.5476], ["C", 0.6667, 0.5, 0.5476], ["C", 0.8333, 0.8333, 0.5476], ["C", 0.6667, 1.0, 0.5476], ["C", 0.8333, 0.3333, 0.5476], ["C", 0.0, 0.6667, 0.5476], ["C", 0.0, 0.1667, 0.5476], ["Si", 0.1667, 0.5, 0.5048], ["Si", 0.3333, 0.8333, 0.5048], ["Si", 0.1667, 1.0, 0.5048], ["Si", 0.3333, 0.3333, 0.5048], ["Si", 0.5, 0.6667, 0.5048], ["Si", 0.5, 0.1667, 0.5048], ["Si", 0.6667, 0.5, 0.5048], ["Si", 0.8333, 0.8333, 0.5048], ["Si", 0.6667, 1.0, 0.5048], ["Si", 0.8333, 0.3333, 0.5048], ["Si", 0.0, 0.6667, 0.5048], ["Si", 0.0, 0.1667, 0.5048], ["C", 0.1667, 0.6667, 0.4906], ["C", 0.3333, 0.0, 0.4906], ["C", 0.1667, 0.1667, 0.4906], ["C", 0.3333, 0.5, 0.4906], ["C", 0.5, 0.8333, 0.4906], ["C", 0.5, 0.3333, 0.4906], ["C", 0.6667, 0.6667, 0.4906], ["C", 0.8333, 0.0, 0.4906], ["C", 0.6667, 0.1667, 0.4906], ["C", 0.8333, 0.5, 0.4906], ["C", 0.0, 0.8333, 0.4906], ["C", 0.0, 0.3333, 0.4906], ["Si", 0.1667, 0.6667, 0.448], ["Si", 0.3333, 0.0, 0.448], ["Si", 0.1667, 0.1667, 0.448], ["Si", 0.3333, 0.5, 0.448], ["Si", 0.5, 0.8333, 0.448], ["Si", 0.5, 0.3333, 0.448], ["Si", 0.6667, 0.6667, 0.448], ["Si", 0.8333, 0.0, 0.448], ["Si", 0.6667, 0.1667, 0.448], ["Si", 0.8333, 0.5, 0.448], ["Si", 0.0, 0.8333, 0.448], ["Si", 0.0, 0.3333, 0.448], ["C", 1.0, 0.5, 0.4339], ["C", 0.1667, 0.8333, 0.4339], ["C", 0.0, 0.0, 0.4339], ["C", 0.1667, 0.3333, 0.4339], ["C", 0.3333, 0.6667, 0.4339], ["C", 0.3333, 0.1667, 0.4339], ["C", 0.5, 0.5, 0.4339], ["C", 0.6667, 0.8333, 0.4339], ["C", 0.5, 1.0, 0.4339], ["C", 0.6667, 0.3333, 0.4339], ["C", 0.8333, 0.6667, 0.4339], ["C", 0.8333, 0.1667, 0.4339], ["Si", 1.0, 0.5, 0.3912], ["Si", 0.1667, 0.8333, 0.3912], ["Si", 0.0, 0.0, 0.3912], ["Si", 0.1667, 0.3333, 0.3912], ["Si", 0.3333, 0.6667, 0.3912], ["Si", 0.3333, 0.1667, 0.3912], ["Si", 0.5, 0.5, 0.3912], ["Si", 0.6667, 0.8333, 0.3912], ["Si", 0.5, 1.0, 0.3912], ["Si", 0.6667, 0.3333, 0.3912], ["Si", 0.8333, 0.6667, 0.3912], ["Si", 0.8333, 0.1667, 0.3912], ["C", 0.1667, 0.6667, 0.3769], ["C", 0.3333, 0.0, 0.3769], ["C", 0.1667, 0.1667, 0.3769], ["C", 0.3333, 0.5, 0.3769], ["C", 0.5, 0.8333, 0.3769], ["C", 0.5, 0.3333, 0.3769], ["C", 0.6667, 0.6667, 0.3769], ["C", 0.8333, 0.0, 0.3769], ["C", 0.6667, 0.1667, 0.3769], ["C", 0.8333, 0.5, 0.3769], ["C", 0.0, 0.8333, 0.3769], ["C", 0.0, 0.3333, 0.3769], ["H", 0.1667, 0.6667, 0.3528], ["H", 0.3333, 0.0, 0.3528], ["H", 0.1667, 0.1667, 0.3528], ["H", 0.3333, 0.5, 0.3528], ["H", 0.5, 0.8333, 0.3528], ["H", 0.5, 0.3333, 0.3528], ["H", 0.6667, 0.6667, 0.3528], ["H", 0.8333, 0.0, 0.3528], ["H", 0.6667, 0.1667, 0.3528], ["H", 0.8333, 0.5, 0.3528], ["H", 0.0, 0.8333, 0.3528], ["H", 0.0, 0.3333, 0.3528], ["Si", 0.9984, 0.4957, 0.9989], ["Si", 0.1691, 0.8312, 0.0019], ["Si", 0.0009, 0.9958, 0.0005], ["Si", 0.1612, 0.3282, 0.0001], ["Si", 0.3279, 0.6593, 0.0002], ["Si", 0.332, 0.1646, 0.0005], ["Si", 0.4988, 0.4972, 0.9985], ["Si", 0.6632, 0.8295, 0.9984], ["Si", 0.4971, 0.9929, 0.0006], ["Si", 0.6559, 0.3239, 0.0001], ["Si", 0.8376, 0.6665, 0.9994], ["Si", 0.8297, 0.1684, 0.9994], ["C", 0.1637, 0.6618, 0.0143], ["C", 0.3343, 0.9985, 0.0149], ["C", 0.1646, 0.1636, 0.014], ["C", 0.3308, 0.4951, 0.0135], ["C", 0.497, 0.827, 0.0137], ["C", 0.4964, 0.3319, 0.0145], ["C", 0.6681, 0.6658, 0.0129], ["C", 0.8316, 0.9983, 0.0122], ["C", 0.6623, 0.1612, 0.0144], ["C", 0.8297, 0.4947, 0.0123], ["C", 0.0011, 0.8311, 0.0148], ["C", 0.9971, 0.3312, 0.0145], ["Si", 0.1658, 0.6652, 0.0569], ["Si", 0.334, 0.0001, 0.0571], ["Si", 0.1664, 0.1663, 0.0568], ["Si", 0.3329, 0.4989, 0.0564], ["Si", 0.4995, 0.832, 0.0567], ["Si", 0.4993, 0.3334, 0.0567], ["Si", 0.667, 0.6666, 0.0561], ["Si", 0.8328, 0.9996, 0.0561], ["Si", 0.6658, 0.1656, 0.0568], ["Si", 0.8325, 0.4988, 0.0561], ["Si", 1.0, 0.833, 0.0571], ["Si", 0.9993, 0.3332, 0.0567], ["C", 0.1667, 0.5, 0.0709], ["C", 0.3333, 0.8333, 0.0709], ["C", 0.1667, 1.0, 0.0709], ["C", 0.3333, 0.3333, 0.0709], ["C", 0.5, 0.6667, 0.0709], ["C", 0.5, 0.1667, 0.0709], ["C", 0.6667, 0.5, 0.0709], ["C", 0.8333, 0.8333, 0.0709], ["C", 0.6667, 1.0, 0.0709], ["C", 0.8333, 0.3333, 0.0709], ["C", 0.0, 0.6667, 0.0709], ["C", 0.0, 0.1667, 0.0709], ["Si", 0.1667, 0.5, 0.1136], ["Si", 0.3333, 0.8333, 0.1136], ["Si", 0.1667, 1.0, 0.1136], ["Si", 0.3333, 0.3333, 0.1136], ["Si", 0.5, 0.6667, 0.1136], ["Si", 0.5, 0.1667, 0.1136], ["Si", 0.6667, 0.5, 0.1136], ["Si", 0.8333, 0.8333, 0.1136], ["Si", 0.6667, 1.0, 0.1136], ["Si", 0.8333, 0.3333, 0.1136], ["Si", 0.0, 0.6667, 0.1136], ["Si", 0.0, 0.1667, 0.1136], ["C", 0.1667, 0.6667, 0.1279], ["C", 0.3333, 0.0, 0.1279], ["C", 0.1667, 0.1667, 0.1279], ["C", 0.3333, 0.5, 0.1279], ["C", 0.5, 0.8333, 0.1279], ["C", 0.5, 0.3333, 0.1279], ["C", 0.6667, 0.6667, 0.1279], ["C", 0.8333, 0.0, 0.1279], ["C", 0.6667, 0.1667, 0.1279], ["C", 0.8333, 0.5, 0.1279], ["C", 0.0, 0.8333, 0.1279], ["C", 0.0, 0.3333, 0.1279], ["Si", 0.1667, 0.6667, 0.1705], ["Si", 0.3333, 0.0, 0.1705], ["Si", 0.1667, 0.1667, 0.1705], ["Si", 0.3333, 0.5, 0.1705], ["Si", 0.5, 0.8333, 0.1705], ["Si", 0.5, 0.3333, 0.1705], ["Si", 0.6667, 0.6667, 0.1705], ["Si", 0.8333, 0.0, 0.1705], ["Si", 0.6667, 0.1667, 0.1705], ["Si", 0.8333, 0.5, 0.1705], ["Si", 0.0, 0.8333, 0.1705], ["Si", 0.0, 0.3333, 0.1705], ["C", 1.0, 0.5, 0.1846], ["C", 0.1667, 0.8333, 0.1846], ["C", 0.0, 0.0, 0.1846], ["C", 0.1667, 0.3333, 0.1846], ["C", 0.3333, 0.6667, 0.1846], ["C", 0.3333, 0.1667, 0.1846], ["C", 0.5, 0.5, 0.1846], ["C", 0.6667, 0.8333, 0.1846], ["C", 0.5, 1.0, 0.1846], ["C", 0.6667, 0.3333, 0.1846], ["C", 0.8333, 0.6667, 0.1846], ["C", 0.8333, 0.1667, 0.1846], ["Si", 1.0, 0.5, 0.2273], ["Si", 0.1667, 0.8333, 0.2273], ["Si", 0.0, 0.0, 0.2273], ["Si", 0.1667, 0.3333, 0.2273], ["Si", 0.3333, 0.6667, 0.2273], ["Si", 0.3333, 0.1667, 0.2273], ["Si", 0.5, 0.5, 0.2273], ["Si", 0.6667, 0.8333, 0.2273], ["Si", 0.5, 1.0, 0.2273], ["Si", 0.6667, 0.3333, 0.2273], ["Si", 0.8333, 0.6667, 0.2273], ["Si", 0.8333, 0.1667, 0.2273], ["C", 0.1667, 0.6667, 0.2415], ["C", 0.3333, 0.0, 0.2415], ["C", 0.1667, 0.1667, 0.2415], ["C", 0.3333, 0.5, 0.2415], ["C", 0.5, 0.8333, 0.2415], ["C", 0.5, 0.3333, 0.2415], ["C", 0.6667, 0.6667, 0.2415], ["C", 0.8333, 0.0, 0.2415], ["C", 0.6667, 0.1667, 0.2415], ["C", 0.8333, 0.5, 0.2415], ["C", 0.0, 0.8333, 0.2415], ["C", 0.0, 0.3333, 0.2415], ["H", 0.1667, 0.6667, 0.2657], ["H", 0.3333, 0.0, 0.2657], ["H", 0.1667, 0.1667, 0.2657], ["H", 0.3333, 0.5, 0.2657], ["H", 0.5, 0.8333, 0.2657], ["H", 0.5, 0.3333, 0.2657], ["H", 0.6667, 0.6667, 0.2657], ["H", 0.8333, 0.0, 0.2657], ["H", 0.6667, 0.1667, 0.2657], ["H", 0.8333, 0.5, 0.2657], ["H", 0.0, 0.8333, 0.2657], ["H", 0.0, 0.3333, 0.2657], ["O", 0.1872, 0.8482, 0.6566], ["O", 0.4378, 0.9202, 0.9037], ["O", 0.3456, 0.6762, 0.6559], ["Zr", 0.7571, 0.8835, 0.8711], ["Zr", 0.4664, 0.7848, 0.9314], ["O", 0.8005, 0.5343, 0.7026], ["O", 0.9016, 0.677, 0.7961], ["O", 0.3065, 0.7372, 0.7824], ["O", 0.3181, 0.6503, 0.9628], ["O", 0.6341, 0.5, 0.7622], ["O", 0.6088, 0.2151, 0.9073], ["O", 0.7432, 0.5239, 0.9062], ["O", 0.0013, 0.4906, 0.9613], ["Tm", 0.537, 0.8309, 0.8023], ["O", 0.0145, 0.5121, 0.7872], ["O", 0.1402, 0.3185, 0.9633], ["O", 0.7409, 0.8547, 0.7855], ["O", 0.1883, 0.0215, 0.705], ["Zr", 0.1366, 0.7169, 0.8069], ["Zr", 0.3898, 0.0775, 0.6827], ["O", 0.9992, 0.4778, 0.7155], ["Zr", 0.8117, 0.3422, 0.6853], ["O", 0.524, 0.5532, 0.7115], ["O", 0.8306, 0.197, 0.658], ["O", 0.9684, 0.3986, 0.9018], ["Tm", 0.931, 0.1031, 0.9355], ["O", 0.5875, 0.7388, 0.9015], ["O", 0.6201, 0.3558, 0.817], ["Tm", 0.6203, 0.096, 0.87], ["O", 0.6333, 0.9387, 0.7277], ["O", 0.0962, 0.258, 0.9074], ["Tm", 0.894, 0.6669, 0.8753], ["Tm", 0.6785, 0.6452, 0.9337], ["Tm", 0.4285, 0.1383, 0.8075], ["O", 0.2824, 0.3026, 0.7083], ["O", 0.8184, 0.2457, 0.8461], ["O", 0.0791, 0.7282, 0.9032], ["O", 0.079, 0.8177, 0.8454], ["O", 0.0011, 0.0028, 0.6547], ["O", 0.3082, 0.4488, 0.7628], ["O", 0.7608, 0.3045, 0.7553], ["Zr", 0.4823, 0.8341, 0.6918], ["O", 0.8596, 0.6824, 0.9621], ["O", 0.4906, 0.9895, 0.6565], ["Tm", 0.8608, 0.543, 0.7504], ["O", 0.0183, 0.9798, 0.7642], ["O", 0.8606, 0.6846, 0.6539], ["Tm", 0.3386, 0.4923, 0.681], ["O", 0.5792, 0.0749, 0.7946], ["Tm", 0.1891, 0.5554, 0.75], ["Zr", 0.9925, 0.2463, 0.8672], ["O", 0.5163, 0.5109, 0.6543], ["O", 0.0054, 0.9874, 0.9628], ["O", 0.2443, 0.0081, 0.9104], ["Zr", 0.18, 0.9561, 0.7485], ["O", 0.4891, 0.9758, 0.9627], ["O", 0.604, 0.9024, 0.848], ["O", 0.4069, 0.0495, 0.8517], ["O", 0.305, 0.6072, 0.906], ["Zr", 0.0989, 0.1429, 0.6874], ["O", 0.1651, 0.3932, 0.8475], ["O", 0.2073, 0.935, 0.7951], ["O", 0.7834, 0.7372, 0.8449], ["O", 0.8267, 0.1804, 0.9625], ["O", 0.7932, 0.0638, 0.8958], ["O", 0.327, 0.1775, 0.6536], ["Zr", 0.43, 0.391, 0.7433], ["O", 0.943, 0.0416, 0.8475], ["O", 0.9863, 0.5047, 0.6561], ["O", 0.5871, 0.2094, 0.7023], ["Tm", 0.0373, 0.6821, 0.6876], ["O", 0.822, 0.7938, 0.7148], ["Zr", 0.6988, 0.639, 0.6845], ["Tm", 0.5749, 0.1042, 0.7442], ["O", 0.1585, 0.3198, 0.6558], ["O", 0.6507, 0.8242, 0.9604], ["Tm", 0.7978, 0.3862, 0.9303], ["Tm", 0.3462, 0.588, 0.8576], ["Zr", 0.2531, 0.8762, 0.8747], ["O", 0.6459, 0.8129, 0.6601], ["O", 0.3846, 0.9345, 0.7145], ["Tm", 0.7881, 0.3141, 0.8029], ["O", 0.3919, 0.1622, 0.7578], ["O", 0.1777, 0.8351, 0.9651], ["O", 0.261, 0.7224, 0.8447], ["O", 0.0816, 0.7437, 0.7384], ["Tm", 0.6592, 0.5796, 0.8068], ["Zr", 0.4443, 0.1045, 0.9353], ["Zr", 0.062, 0.8596, 0.9343], ["O", 0.9519, 0.1156, 0.7175], ["Tm", 0.9606, 0.8973, 0.8113], ["O", 0.4923, 0.6261, 0.8212], ["Zr", 0.823, 0.9369, 0.7411], ["Zr", 0.1384, 0.4551, 0.9306], ["O", 0.6804, 0.3528, 0.6537], ["O", 0.5085, 0.5065, 0.962], ["O", 0.8849, 0.8339, 0.905], ["O", 0.6309, 0.2975, 0.9637], ["O", 0.3341, 0.157, 0.9639], ["O", 0.3381, 0.6561, 0.7126]]}, "definitions": "The barrier for holes is the channel's valence edge less the insulator's, and that for electrons is the insulator's conduction edge less the channel's. By our own rule, the glass's valence edge passes over one filled level for every 20 anions, which in oxides usually puts it 0.2 to 0.7 eV under the highest, and with nitrogen can put it further. Its conduction edge passes over up to as many empty levels that are spread over fewer than ten atoms.", "run_times": ["r²SCAN and HSE06 on the channel's crystal in our DFT code (8 atoms): 8 s on 16 vCPUs (Intel Xeon).", "melt, quench and vibrations of the glass with PET-MAD, 6 runs (99 atoms): 1,670 to 2,918 s each on 4 vCPUs (AMD EPYC).", "r²SCAN relaxation of the glass in our DFT code, 6 runs (99 atoms): 183 to 758 s each on 16 vCPUs (Intel Xeon).", "levels of the glass in our DFT code, once with HSE06 and twice with dielectric-dependent PBE0, 6 runs (99 atoms): 247 to 426 s each on 16 vCPUs (Intel Xeon).", "melt and quench of the insulator on the channel with PET-MAD, 10 runs (268 atoms): 1,160 to 2,549 s each on 16 vCPUs (AMD EPYC).", "r²SCAN relaxation of the stack in our DFT code, 10 runs (364 atoms): 274 to 858 s each on 16 vCPUs (Intel Xeon)."]}